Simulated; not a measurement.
{"formula": "Ca2AgSi", "space_group": "Fm-3m", "property": "Bader charges", "method": {"name": "r²SCAN, with Bader's analysis of the density", "program": "our DFT code", "known_error": "In our tests on over 100 crystals, our DFT code's and VASP's mean charges of an element differed by 0.01 e in the median, and by about 0.3 e at most, in perchlorates, where our DFT code's match a calculation with all the electrons."}, "notes": ["A Bader charge is not an oxidation state: in a salt it's usually smaller, and in an alloy it also counts how the atoms share the space.", "Our own script averages the atoms' charges, and gives any maximum of the density on a bond between two like atoms of a non-metal or metalloid to those atoms.", "Electrons between the atoms, as in an electride, count as an atom's unless the density has a maximum there."], "values": {"mean_charges_e": {"Ca": 1.35, "Ag": -0.92, "Si": -1.77}, "mean_basin_volumes_Å3": {"Ca": 14.3, "Ag": 29.8, "Si": 36.3}}, "structure": {"cell": {"a": 7.233}, "sites": [["Ca", "8c", 0.25, 0.25, 0.25], ["Ag", "4a", 0, 0, 0], ["Si", "4b", 0.5, 0.5, 0.5]], "relaxed_in": "r²SCAN", "starting_structure": "a calculated one from the Alexandria database"}, "ground_state": {"method": "r²SCAN", "program": "our DFT code", "energy_above_hull_meV_per_atom": 77, "magnetic_order": "none"}, "run_times": {"this_property": ["Our DFT code, r²SCAN single point with Bader charges (4 atoms, 13×13×13 k-mesh): 13 s on 4 vCPUs (Intel Xeon)."]}}